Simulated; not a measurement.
{"formula": "Ba2ZnSb", "space_group": "Amm2", "property": "plasma frequency and Fermi velocity", "method": {"name": "r²SCAN+rVV10", "program": "The DFT code and BoltzTraP2 26.3.1", "known_error": "In our tests on 28 metals, its plasma frequencies missed the measured ones by 13% in the median and were mostly too high, most of all in the magnets Fe and FeSn, at 1.7 and 2.6 times the measured."}, "notes": ["BoltzTraP2 interpolated the bands from 591 irreducible k-points. The sums over the Fermi surface are at 300 K, without spin–orbit coupling. The plasma frequency is Drude's, unscreened. All electrons are taken to have one mean free path λ, which isn't calculated. Correlations that make electrons heavier are left out.", "These are the figures of the magnetic order that is given, and can change much with that order.", "The remaining notes are on the crystal's structure and ground state.", "r²SCAN+rVV10 can give a metal moments that are too large, or that the real one lacks, and can choose the wrong order."], "caution": "The crystal's structure or ground state is in some doubt; see the notes after the results.", "structure": {"cell": {"a": 4.708, "b": 4.989, "c": 12.551}, "sites": [["Ba", "2a", 0, 0, 0], ["Ba", "2b", 0.5, 0, 0.2757], ["Zn", "2a", 0, 0, 0.7127], ["Sb", "2b", 0.5, 0, 0.5692]], "relaxed_in": "r²SCAN+rVV10", "starting_structure": "a calculated one from the Alexandria database"}, "values": {"plasma_frequency_eV": 1.76, "rms_fermi_velocity_1e5_m_per_s": 3.09, "resistivity_times_mean_free_path_1e-16_ohm_m2": 53.6, "lowest_plasma_frequency_eV": 0.77, "highest_plasma_frequency_eV": 2.29, "resistivity_times_mean_free_path_along_best_axis_1e-16_ohm_m2": 34.0, "resistivity_times_mean_free_path_along_worst_axis_1e-16_ohm_m2": 193, "spin_polarisation_of_current_percent": 9}, "ground_state": {"method": "r²SCAN+rVV10", "program": "dft", "energy_above_hull_meV_per_atom": 135, "magnetic_order": "ferromagnetic", "kind_of_order_is_decided_in_this_method": false}, "notes_on_the_results": {"notes": ["The plasma frequency is 2.29 eV along b, 1.87 along a and 0.77 along c, with a root mean square of 1.76.", "The resistivity times λ is 34.0 × 10⁻¹⁶ Ω m² along b, 46.7 along a and 193 along c, with a harmonic mean of 53.6.", "The mean plasma frequency is 1.30 eV for the majority spin and 1.19 eV for the minority spin, which add in squares. In these sums the two spins have 0.28 and 0.18 states per eV and atom, with root-mean-square velocities of 2.93 and 3.31 × 10⁵ m/s. With one relaxation time, the current's spin polarisation is 9%, in favour of the majority spin.", "The remaining notes are on the crystal's structure and ground state.", "The magnetic order is undecided, since no order with opposed spins was tried."]}, "run_times": {"this_property": ["r²SCAN+rVV10 single point with band energies, 5 runs (4 atoms, 1,440 k-points, spin-polarised): from 25 s (bands at 92 k-points) to 51 s (bands at 591 k-points) on 16 vCPUs (Intel Xeon), summing to 3.2 min.", "BoltzTraP2, band interpolation and Boltzmann transport, 3 runs (4 atoms, 5 bands): from 3 s (92 irreducible k-points) to 6 s (591 irreducible k-points) on 4 vCPUs (Intel Xeon), summing to 14 s.", "Together these used 52 vCPU-minutes."]}}